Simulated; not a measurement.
{"formula": "Y6SnTe5", "space_group": "C2/m", "property": "plasma frequency and Fermi velocity", "method": {"name": "r²SCAN+rVV10", "program": "The DFT code and BoltzTraP2 26.3.1", "known_error": "In our tests on 28 metals, its plasma frequencies missed the measured ones by 13% in the median and were mostly too high, most of all in the magnets Fe and FeSn, at 1.7 and 2.6 times the measured."}, "notes": ["BoltzTraP2 interpolated the bands from 11144 irreducible k-points. The sums over the Fermi surface are at 300 K, without spin–orbit coupling. The plasma frequency is Drude's, unscreened. All electrons are taken to have one mean free path λ, which isn't calculated. Correlations that make electrons heavier are left out."], "structure": {"cell": {"a": 7.548, "b": 13.055, "c": 7.547, "beta": 109.44}, "sites": [["Y", "4i", 0.2398, 0, 0.7543], ["Y", "8j", 0.2417, 0.162, 0.2425], ["Sn", "2a", 0, 0, 0], ["Te", "2d", 0, 0.5, 0.5], ["Te", "4g", 0, 0.3344, 0], ["Te", "4h", 0, 0.1708, 0.5]], "relaxed_in": "r²SCAN+rVV10", "starting_structure": "a calculated one from the Alexandria database"}, "values": {"plasma_frequency_eV": 4.25, "rms_fermi_velocity_1e5_m_per_s": 6.57, "resistivity_times_mean_free_path_1e-16_ohm_m2": 18.8, "lowest_plasma_frequency_eV": 3.98, "highest_plasma_frequency_eV": 4.41, "resistivity_times_mean_free_path_along_best_axis_1e-16_ohm_m2": 17.4, "resistivity_times_mean_free_path_along_worst_axis_1e-16_ohm_m2": 21.2}, "ground_state": {"method": "r²SCAN+rVV10", "program": "dft", "energy_above_hull_meV_per_atom": 6, "magnetic_order": "none"}, "notes_on_the_results": {"notes": ["The plasma frequency is 4.41 eV along b, 4.35 along [101] and 3.98 along [10−1], with a root mean square of 4.25. On their own k-mesh, these sums have 0.47 states per eV and atom at the Fermi level.", "The resistivity times λ is 17.4 × 10⁻¹⁶ Ω m² along b, 18.2 along [101] and 21.2 along [10−1], with a harmonic mean of 18.8."]}, "run_times": {"this_property": ["r²SCAN+rVV10 single point with band energies, 19 runs (12 atoms, 135 k-points): from 15 s (bands at 68 k-points) to 95 s (bands at 1,592 k-points) on 16 vCPUs, summing to 19 min.", "BoltzTraP2, band interpolation and Boltzmann transport, 4 runs (12 atoms, 6 bands): from 5 s (68 irreducible k-points) to 10 s (1,241 irreducible k-points) on 4 vCPUs (AMD EPYC), summing to 26 s.", "BoltzTraP2, band interpolation and Boltzmann transport, 2 runs (12 atoms, 6 bands): 39 s (4,069 irreducible k-points) and 5.8 min (11,144 irreducible k-points) on 32 vCPUs.", "Together these used 8.5 vCPU-hours."]}}